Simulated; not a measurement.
{"formula": "Mn3O2(BO3)", "space_group": "Pbam", "property": "band gap", "method": {"name": "HSE06, without phonons or spin–orbit coupling", "program": "dft", "known_error": "In our tests on 44 magnetic insulators of 3d metals, HSE06 missed the measured gap, mostly an edge of absorption, by 0.7 eV on average, and was usually too wide."}, "notes": ["Whether the gap is direct is judged in the zone of the magnetic cell, which is twice as large as the crystal's primitive cell and folds its bands.", "The remaining notes are on the crystal's structure and ground state.", "r²SCAN+U can choose the wrong magnetic order, or give one to a crystal that really has none."], "caution": "The crystal's structure or ground state is in some doubt; see the notes after the results.", "values": {"band_gap_eV": 1.82, "gap_type": "indirect, but nearly direct", "least_direct_gap_eV": 1.83, "sizes_of_the_largest_moments_within_atomic_spheres_μB": {"Mn": 4.22}}, "structure": {"cell": {"a": 9.496, "b": 12.916, "c": 3.029}, "sites": [["Mn", "2a", 0, 0, 0], ["Mn", "2d", 0, 0.5, 0.5], ["Mn", "4g", 0.2446, 0.386, 0], ["Mn", "4h", 0.0037, 0.2263, 0.5], ["B", "4g", 0.2261, 0.6386, 0], ["O", "4g", 0.1275, 0.1392, 0], ["O", "4g", 0.153, 0.7314, 0], ["O", "4g", 0.1536, 0.5465, 0], ["O", "4h", 0.1192, 0.359, 0.5], ["O", "4h", 0.121, 0.9199, 0.5]], "relaxed_in": "r²SCAN+U (U = 1.7 eV on Mn)", "starting_structure": "a measured one from the Crystallography Open Database"}, "ground_state": {"method": "r²SCAN+U", "program": "dft", "energy_above_hull_meV_per_atom": 0, "band_gap_eV": 0.67, "magnetic_order": "antiferromagnetic"}, "notes_on_the_results": {"notes": ["The remaining notes are on the crystal's structure and ground state.", "Its volume ends 6% larger than in the measured structure from which it began, which is beyond the usual error.", "In its magnetic order, a distortion shifts atoms by up to 0.06 Å, which is averaged out in the structure that is given."]}, "run_times": {"this_property": ["HSE06 single point with band energies (72 atoms, 6 k-points, bands at 2 k-points, spin-polarised): 2.4 min on 32 vCPUs (AMD EPYC)."]}}